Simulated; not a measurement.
{"formula": "Sb2Te2Se", "space_group": "R3m", "property": "infrared spectrum", "method": {"name": "r²SCAN+rVV10, from the harmonic vibrations at Γ and the Born charges, with the response to a field in r²SCAN", "program": "dft", "known_error": "In our tests of r²SCAN on 200 measured infrared and Raman lines of 41 crystals, half of the frequencies were within 1.6% and nine in ten within 7%, soft ones worst, but no intensity was compared with a measurement."}, "notes": ["By symmetry, the optical modes are 4A1 + 4E, seen in both Raman and infrared spectra.", "Only a few kinds of bond are examined in naming a mode's motion, so it may also stretch others.", "The lines are at their harmonic, transverse frequencies. Stability away from Γ wasn't calculated. Intensities are areas, averaged over directions and for a mole of the formula as it's written. A relative one has the largest as 100. Brackets give the direction of the field that is absorbed. Only the main shares of the kinetic energy are given.", "The remaining notes are on the crystal's structure and ground state.", "The ground state's two gaps alone don't show whether spin–orbit coupling has inverted the bands.", "Without spin–orbit coupling, a narrow gap in r²SCAN+rVV10 of a compound of Sb, Te, Hg or Tl can be too wide as well as too narrow.", "With spin–orbit coupling a gap in r²SCAN+rVV10 is usually too narrow, unless the bands are inverted, so it needn't be nearer the real one than the gap without."], "caution": "Some of these results are doubtful; see the notes after them.", "values": {"infrared_active_lines": 8, "strongest_line_cm-1": 57, "its_intensity_km_per_mol": 3403, "total_intensity_km_per_mol": 4760, "highest_polar_longitudinal_frequency_cm-1": 182, "lines": [{"frequency_cm-1": 48, "symmetry": "E (⊥ c)", "relative_intensity": 29, "raman_active": true, "kinetic_energy": "Sb 73%, Te 27%"}, {"frequency_cm-1": 57, "symmetry": "E (⊥ c)", "relative_intensity": 100, "raman_active": true, "kinetic_energy": "Sb 48%, Se 33%, Te 19%", "motion": "stretches Sb–Te"}, {"frequency_cm-1": 74, "symmetry": "A1 (∥ c)", "relative_intensity": 0, "raman_active": true, "kinetic_energy": "Sb 40%, Te 37%, Se 23%"}, {"frequency_cm-1": 108, "symmetry": "E (⊥ c)", "relative_intensity": 2, "raman_active": true, "kinetic_energy": "Te 79%"}, {"frequency_cm-1": 120, "symmetry": "A1 (∥ c)", "relative_intensity": 2, "raman_active": true, "kinetic_energy": "Te 75%, Se 17%", "motion": "stretches Sb–Te"}, {"frequency_cm-1": 123, "symmetry": "E (⊥ c)", "relative_intensity": 0, "raman_active": true, "kinetic_energy": "Se 38%, Te 31%, Sb 31%"}, {"frequency_cm-1": 164, "symmetry": "A1 (∥ c)", "relative_intensity": 6, "raman_active": true, "kinetic_energy": "Sb 53%, Se 28%, Te 19%", "motion": "stretches Sb–Te"}, {"frequency_cm-1": 182, "symmetry": "A1 (∥ c)", "relative_intensity": 0, "raman_active": true, "kinetic_energy": "Sb 58%, Te 24%, Se 18%", "motion": "stretches Sb–Te"}]}, "structure": {"cell": {"a": 4.202, "c": 30.187}, "sites": [["Sb", "3a", 0, 0, 0], ["Sb", "3a", 0, 0, 0.1995], ["Te", "3a", 0, 0, 0.3906], ["Te", "3a", 0, 0, 0.5986], ["Se", "3a", 0, 0, 0.8178]], "relaxed_in": "r²SCAN+rVV10", "starting_structure": "a calculated one from the Alexandria database"}, "ground_state": {"method": "r²SCAN+rVV10", "program": "dft", "energy_above_hull_meV_per_atom": 30, "magnetic_order": "none"}, "notes_on_the_results": {"notes": ["The Born charges, as means over directions and each element's atoms, are 6.72 for Sb, −4.03 for Te and −5.36 for Se. A line's dipole needn't follow from the mean Born charges, since their principal values run from 2.84 to 9.71 for Sb, from −5.56 to −0.28 for Te and from −7.21 to −1.66 for Se.", "Spin–orbit coupling more than halves the gap in r²SCAN+rVV10, so these values, which leave it out, may be far off.", "The remaining notes are on the crystal's structure and ground state.", "The crystal lies 30 meV per atom above another structure of this formula, a measured one (COD 9007591) in space group R-3m."]}, "run_times": {"this_property": ["r²SCAN+rVV10 finite-difference Γ-point phonons with their ground state, 2 runs (5 atoms): 41 s (338 k-points) and 2.4 min (1,058 k-points) on 16 vCPUs (AMD EPYC).", "r²SCAN DFPT permittivity and Born charges with their ground state (5 atoms, 338 k-points, 1,728-point k-mesh for the density and further k-points of its own for the field's response): 80 s on 16 vCPUs (AMD EPYC).", "Together these used 70 vCPU-minutes."]}}